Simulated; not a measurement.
{"formula": "Ca4Ag3Sn", "space_group": "R-3m", "property": "surface energy and work function", "of": {"face": "(1 1 -2 0)", "termination": "Ca4Ag3Sn, with Ca4Ag3Sn at 2.62 Å beneath it as cut"}, "method": {"name": "r²SCAN on a slab", "program": "dft", "known_error": "In our r²SCAN tests, work functions were 0.2 eV too low on average and up to 0.7 (37 faces of 16 crystals), and five elements' mean surface energies within 21% of measurement; compounds' are untested."}, "notes": ["The surface stress is rough: in our test on one face of a metal, it went from 0.8 to 1.9 N/m with the mesh and the thickness.", "The cut breaks 15.2 Ca–Ag (3.20 to 3.21 Å), 10.2 Ca–Ca (3.69 to 3.78 Å), 5.1 Ag–Ag (3.69 Å) and 5.1 Ca–Sn (3.23 Å) bonds per nm², for the two new faces together.", "The slab is bare and stoichiometric. A learned potential (PET-OMat) chose its cut and starting positions, from which r²SCAN relaxed it. A reconstruction may have been missed, and no other thickness was tried.", "The values leave out spin–orbit coupling."], "values": {"surface_energy_J_per_m2": 0.69, "work_function_eV": 3.02, "tensile_surface_stress_averaged_over_directions_N_per_m": 0.7, "outer_atoms_move_out_from_slab_middle_A": {"Ag": -0.3, "Ca": 0.09, "Sn": 0.03}}, "structure": {"cell": {"a": 5.236, "c": 26.068}, "sites": [["Ca", "6c", 0, 0, 0.1232], ["Ca", "6c", 0, 0, 0.374], ["Ag", "3a", 0, 0, 0], ["Ag", "6c", 0, 0, 0.2521], ["Sn", "3b", 0, 0, 0.5]], "relaxed_in": "r²SCAN", "starting_structure": "a calculated one from the Alexandria database", "slab": {"atoms": 32, "thickness_A": 10.5, "surface_cell": {"a": 9.07, "b": 9.2, "gamma": 70.8}}}, "ground_state": {"method": "r²SCAN", "program": "dft", "energy_above_hull_meV_per_atom": 35, "magnetic_order": "none"}, "run_times": {"this_property": ["The learned potential PET-OMat, first guess at the structure, which DFT may not use (8 atoms): 7 s on 4 vCPUs (AMD EPYC).", "The learned potential PET-OMat, screening and relaxations of candidate slabs, 3 runs (at most 112 atoms): from 30 s (1 face) to 3.5 min (15 faces) on 16 vCPUs (AMD EPYC), summing to 4.8 min.", "r²SCAN relaxation in a fixed cell, 6 runs (cell with vacuum): from 25 s (16 atoms, 49 k-points, 4 steps) to 3.5 min (48 atoms, 16 k-points, 8 steps) on 16 vCPUs (Intel Xeon), summing to 7.5 min.", "r²SCAN single point, 10 runs: from 18 s (16 atoms, 121 k-points, cell with vacuum) to 3.6 min (48 atoms, 36 k-points, cell with vacuum) on 16 vCPUs (Intel Xeon), summing to 12 min.", "r²SCAN single point (8 atoms, 900 k-points): 1.8 min on 4 vCPUs (Intel Xeon).", "Together these used 6.7 vCPU-hours.", "These runs were for 6 cuts of its faces together."]}}